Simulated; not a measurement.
{"formula": "CaLa3Ti4O12", "space_group": "Pm", "property": "altermagnetism and spin splitting", "method": {"name": "r²SCAN+U (U = 1.4 eV on Ti)", "program": "dft", "known_error": "Its classing of a given order agreed with a second analysis for all 137 antiferromagnets in our tests, so it is as sure as the calculated order and structure."}, "notes": ["The remaining notes are on the crystal's structure and ground state.", "r²SCAN+U can choose the wrong magnetic order, or give one to a crystal that really has none.", "A U can give moments to a compound with one d electron that really has none, as it does the metal SrVO₃, and VO₂, whose ions really pair."], "structure": {"cell": {"a": 5.592, "b": 7.818, "c": 5.597, "beta": 90.84}, "sites": [["Ca", "1a", 0.0081, 0, 0.0062], ["La", "1a", 0.489, 0, 0.5035], ["La", "1b", 0.4983, 0.5, 0.4173], ["La", "1b", 0.9847, 0.5, 0.9208], ["Ti", "2c", 0.4943, 0.2453, 0.9602], ["Ti", "2c", 0.9935, 0.2445, 0.4598], ["O", "1a", 0.5824, 0, 0.9581], ["O", "1a", 0.92, 0, 0.43], ["O", "1b", 0.071, 0.5, 0.48], ["O", "1b", 0.4185, 0.5, 0.9604], ["O", "2c", 0.1968, 0.2042, 0.7459], ["O", "2c", 0.2834, 0.2123, 0.2528], ["O", "2c", 0.7063, 0.2905, 0.6684], ["O", "2c", 0.786, 0.2957, 0.1793]], "relaxed_in": "r²SCAN+U (U = 1.4 eV on Ti)", "starting_structure": "a guess, made by putting other elements into another crystal's structure, and relaxing or resizing it with learned potentials"}, "values": {"is_altermagnet": false, "largest_spin_moment_within_a_sphere_μB": 0.61}, "ground_state": {"method": "r²SCAN+U", "program": "dft", "energy_above_hull_meV_per_atom": 4, "magnetic_order": "antiferromagnetic"}, "notes_on_the_results": {"notes": ["In the calculated order, spins are parallel out to 3.93 Å, and opposed in all of the Ti1–Ti2 pairs at 3.98 Å and in none of the Ti2–Ti2 pairs at 3.99 Å. An element's sites are numbered as they come in the structure. The real crystal's pattern can be another.", "It isn't an altermagnet, since a translation takes one spin's atoms to the other's, which makes the two spins' bands the same at every k-point. Of the orders that were searched, the best altermagnet lies 59 meV per Ti higher. That compares the best order of each sort on the structure and k-points of the search's rougher runs, and so leaves out what each gains by relaxing."]}}